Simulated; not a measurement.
{"formula": "TiV6Cr2", "space_group": "C2/m", "property": "magnetocrystalline anisotropy and orbital moments", "method": {"name": "r²SCAN with spin–orbit coupling, in the projected form, by second variation, summed by tetrahedra, without the spins' canting", "program": "dft", "known_error": "On 20 ferromagnetic metals in our tests, given their measured structures and orders, it had the measured easy direction for 16 and the anisotropy constant within a factor of two for 10, but another order can reverse its sign. r²SCAN has no unique form for spins that can tilt. On 60 random magnets with small cells, in the DFT code but with smearing, older PAW data and coarser k-meshes, the spin–orbit part in its multicollinear form, which we trust less, differed from the projected form's by a median of 21%, and had the other sign for 6."}, "notes": ["The anisotropy is for 0 K, and includes the dipolar energy. We haven't tested the orbital moments against measurements."], "caution": "The crystal's structure or ground state is in some doubt; see the notes after the results.", "values": {"anisotropy_constant_MJ_per_m3": 0.016, "anisotropy_energy_meV_per_magnetic_atom": 0.003, "easy_axis": "b", "hard_axis": "[1 0 −0.42]", "direction_is_clear_of_the_k_point_error": true, "spin_magnetisation_T": 0.2, "orbital_moments_μB": {"spins along b": {"Ti": -0.002, "V1": -0.008, "V2": -0.013, "V3": -0.009, "Cr": -0.004}, "spins along [0.60 0 1]": {"Ti": -0.004, "V1": -0.009, "V2": -0.013, "V3": -0.011, "Cr": -0.004}}}, "structure": {"cell": {"a": 9.454, "b": 2.958, "c": 9.019, "beta": 108.12}, "sites": [["Ti", "2a", 0, 0, 0], ["V", "4i", 0.0078, 0, 0.3331], ["V", "4i", 0.3226, 0, 0.1205], ["V", "4i", 0.3324, 0, 0.4397], ["Cr", "4i", 0.3276, 0, 0.7691]], "relaxed_in": "r²SCAN", "starting_structure": "a calculated one from the Alexandria database"}, "ground_state": {"method": "r²SCAN", "program": "dft", "energy_above_hull_meV_per_atom": null, "magnetic_order": "ferrimagnetic", "kind_of_order_is_decided_in_this_method": false}, "notes_on_the_results": {"notes": ["In the calculated order, spins are opposed in all of the Cr–V2 pairs at 2.47 Å and in none of the V2–V2 pairs at 2.63 Å. An element's sites are numbered as they come in the structure. The real crystal's pattern can be another.", "Spin–orbit coupling is added to the collinear state by second variation. In r²SCAN the spin moments within atomic spheres are Ti 0.13, V1 0.43, V2 0.75, V3 0.44, Cr −0.97 μB. The magnetic atoms are taken to be those of V2 and Cr.", "The easiest direction is b. Spins along [0.60 0 1] cost 0.0030 meV per magnetic atom more, and along [1 0 −0.42], the hardest, 0.0168. The barrier between the first two is K = 0.0158 MJ/m³, to within about 0.0024 from the k-points and how they are summed.", "In meV per magnetic atom, the energy along [0.60 0 1] less that along b is made of +0.0013 from spin–orbit coupling in second variation with smearing, −0.0008 from removing the smearing and +0.0025 from the dipolar fields between the atoms (without a sample's shape). Half the change in each element's spin–orbit energy is Ti −0.0012, V +0.0028, Cr −0.0004. That splits what two elements cause together equally between them, and would add up to the first part if second order were exact. The shares leave out what removing the smearing adds, so they are at best a rough guide to which element causes the anisotropy.", "Orbital moments are means over a site's atoms, projected on orthogonalised (Löwdin) atomic orbitals, in second variation, and positive where parallel to the atom's spin.", "The anisotropy field 2|K|/M would be 0.201 T and the hardness 0.71, but no field, magnetic hardness or energy product is given as a value where μ₀M is under 0.2 T.", "The dipolar part is summed over the spin density of the run without spin–orbit coupling. It leaves out each atom's field on itself, taking an atom to be all the points that lie nearest to it. With touching spheres as the atoms, it would be +0.0022 meV per magnetic atom, in place of +0.0025.", "In its projected form, r²SCAN sees the spin density only along the direction that is being tested, so a tilt of the spins away from that direction has no exchange field. Symmetry lets the spins cant when they lie along some of these directions. The projected form leaves out the energy of that canting, which can exceed the whole anisotropy, and reverse its sign.", "The finest k-mesh has 2,560 points. The directions' energies are summed on it by tetrahedra, which have no smearing but converge more slowly with the k-mesh. The density, the spin and orbital moments and the elements' shares have a Gaussian smearing of 0.1 eV. The PAW data and the cutoff, of 528 eV, are the defaults of the DFT code.", "The remaining notes are on the crystal's structure and ground state.", "The magnetic order is undecided, since the lowest states are too close to rank with confidence. DFT often gives a metal weak moments that the real one lacks, so this one's may not be real.", "The energy above the hull isn't given."]}, "run_times": {"this_property": ["r²SCAN single point (9 atoms, 320 k-points, spin-polarised): 36 s on 8 vCPUs (Intel Xeon).", "NumPy and SciPy, dipolar sum over the spin density: 4 s on 8 vCPUs (Intel Xeon).", "r²SCAN single point with force-theorem magnetic anisotropy, continued from the converged state (9 atoms, 320 k-points, 2,560-point k-mesh for the non-self-consistent bands, spin-polarised): 4.0 min on 8 vCPUs (Intel Xeon).", "Together these used 37 vCPU-minutes."]}}